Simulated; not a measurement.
{"formula": "CoP2O7", "space_group": "P-1", "property": "band gap and magnetic moments under pressure", "method": {"name": "r²SCAN+U (U = 2.3 eV on Co), from cells of slightly less and more volume with the shape and atoms relaxed, at 0 K", "program": "dft", "known_error": "In our tests of r²SCAN on nine mostly stiff crystals without moments, the gap's dE/d ln V was on average 1.0 eV from the measured one and its dE/dP 7 meV per GPa, though a soft crystal's error per GPa can be many times that, and those tests say nothing of a magnet's slopes."}, "notes": ["The remaining notes are on the crystal's structure and ground state.", "In our tests on oxides, the gap in r²SCAN with a U missed measured ones by 0.5 eV on average, and was about as often too wide as too narrow.", "r²SCAN+U can choose the wrong magnetic order, or give one to a crystal that really has none."], "caution": "Some of these results are doubtful; see the notes after them.", "structure": {"cell": {"a": 4.607, "b": 6.686, "c": 7.665, "alpha": 91.28, "beta": 92.78, "gamma": 105.55}, "sites": [["Co", "1a", 0, 0, 0], ["Co", "1h", 0.5, 0.5, 0.5], ["P", "2i", 0.0268, 0.6381, 0.2622], ["P", "2i", 0.3902, 0.7577, 0.81], ["O", "2i", 0.142, 0.3323, 0.5771], ["O", "2i", 0.1395, 0.8312, 0.1598], ["O", "2i", 0.1934, 0.5351, 0.8647], ["O", "2i", 0.2, 0.9126, 0.8205], ["O", "2i", 0.3022, 0.5563, 0.302], ["O", "2i", 0.3409, 0.21, 0.0575], ["O", "2i", 0.4559, 0.7412, 0.6183]], "relaxed_in": "r²SCAN+U (U = 2.3 eV on Co)", "starting_structure": "a calculated one from the Open Quantum Materials Database"}, "values": {"gap_slope_with_pressure_meV_per_GPa": null, "gap_slope_with_log_volume_eV": null, "least_direct_gap_slope_with_log_volume_eV": null, "log_moment_slope_with_log_volume": 1.53, "hydrostatic_bulk_modulus_GPa": 74.7}, "ground_state": {"method": "r²SCAN+U", "program": "dft", "energy_above_hull_meV_per_atom": 112, "band_gap_eV": 1.21, "magnetic_order": "antiferromagnetic"}, "notes_on_the_results": {"notes": ["With 2% less and more volume (steps of 0.02 in ln V), and the shape and atoms relaxed, in the same magnetic order, the pressure changes by +1.56 and −1.43 GPa, which is a bulk modulus of 74.7 GPa. Each 1% of volume changes a by 0.27%, b by 0.26% and c by 0.36%, and the angles too.", "The r²SCAN+U gap changes by +24 meV when squeezed and by −13 meV when stretched. Those make no single slope. The squeezed side alone gives a dE/d ln V of −1.19 eV and the stretched side −0.65, and neither counts as a result.", "The least direct gap changes by +24 meV when squeezed and by −13 meV when stretched. Those make no single slope. The squeezed side alone gives a dE/d ln V of −1.19 eV and the stretched side −0.65, and neither counts as a result.", "The integral of the spin density's size, which is 0.14 μB per atom, changes by −2.67% when squeezed and by +3.46% when stretched, so d ln m/d ln V is 1.53."]}, "run_times": {"this_property": ["r²SCAN+U relaxation in a fixed cell, 11 runs (40 atoms, 96 k-points, spin-polarised): from 2.0 min (4 steps) to 7.8 min (6 steps) on 16 vCPUs, summing to 52 min.", "r²SCAN+U single point with band energies, 3 runs (40 atoms, 96 k-points, spin-polarised): from 71 s (bands at 28 k-points) to 94 s (bands at 44 k-points) on 16 vCPUs (Intel Xeon), summing to 4.0 min.", "Together these used 15 vCPU-hours."]}}